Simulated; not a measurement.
{"formula": "CaRh2Sn", "space_group": "P4/mmm", "property": "orbital make-up of the electronic states", "method": {"name": "r²SCAN, with Löwdin's projections of the states", "program": "our DFT code", "known_error": "In our tests on 61 crystals, our DFT code and VASP agreed within 0.05 eV on a centre and 1 point on a share nine times in ten, but another choice of orbitals often changes a share by 10 to 60% of itself, and typically moves a centre by 0.1 eV, or by 0.3 for an early metal's d and 0.7 for a metal's p."}, "notes": ["Our DFT code projects the states on free atoms' orbitals, made orthogonal by Löwdin's method, and our own script averages over energy, so counts and shares are approximate.", "A shell's centre is the mean energy of the middle 80% of its filled states, over all its element's atoms, and its marks are the means around their 10% and 90% points. Its count includes its share of the bonds, so a formally empty shell has one too.", "Energies are from the Fermi level, and states are counted down to −12 eV, or −17 for Sn 5s and Sn 5p. A shell may have gaps between its marks, so its centre is a mean and needn't be a level. Weight in a distant band can pull a mark far out, and the centre too.", "Densities of states are of both spins, and are converged to about 5%, except beside narrow peaks and in dips. Those at the Fermi level are averaged over about 0.1 eV, so beside a steep edge they take in its tail.", "The rest of the states lies in shells that aren't named, such as most elements' outer s, or in no orbital, as between the atoms. Most metals' empty p shells aren't projected on, so their neighbours' counts and shares take in part of that weight.", "The empty d shell of Ca is projected on for the shares, and not for the counts.", "The d shell of Ca is wide enough to take in part of the neighbours' states, so its weight at the Fermi level can be too high.", "These states are calculated without spin–orbit coupling, which would split Sn 5p."], "caution": "The crystal's structure or ground state is in some doubt; see the notes after the results.", "structure": {"cell": {"a": 4.496, "c": 3.452}, "sites": [["Ca", "1a", 0, 0, 0], ["Rh", "2e", 0, 0.5, 0.5], ["Sn", "1c", 0.5, 0.5, 0]], "relaxed_in": "r²SCAN", "starting_structure": "a calculated one from the Open Quantum Materials Database"}, "values": {"filled_shells": {"Rh 4d": {"electrons_per_atom": 8.7, "centre_eV": -2.14, "lower_mark_eV": -3.7, "upper_mark_eV": -1.0}, "Sn 5s": {"electrons_per_atom": 1.4, "centre_eV": -8.21, "lower_mark_eV": -9.3, "upper_mark_eV": -5.2}, "Sn 5p": {"electrons_per_atom": 2.8, "centre_eV": -3.42, "lower_mark_eV": -5.1, "upper_mark_eV": -1.0}}, "states_at_the_fermi_level_per_eV_per_atom": 0.21, "mean_states_per_eV_per_atom_in_ranges_from_the_fermi_level": {"−1.5 to 0 eV": 0.87, "−0.3 to 0 eV": 0.36, "0 to 0.3 eV": 0.18, "0 to 1.5 eV": 0.38}, "shares_at_the_fermi_level_percent": {"Rh 4d": 59, "Sn 5p": 20, "Ca 3d": 6, "Sn 5s": 5, "the rest": 10}, "states_at_the_fermi_level_per_eV_per_atom_of_its_element": {"Ca 3d": 0.054, "Rh 4d": 0.25, "Sn 5s": 0.039, "Sn 5p": 0.17}}, "ground_state": {"method": "r²SCAN", "program": "our DFT code", "energy_above_hull_meV_per_atom": 49, "magnetic_order": "none"}, "notes_on_the_results": {"notes": ["Within 1.5 eV of the Fermi level the density of states, per eV and atom and averaged over about 0.1 eV, is highest (2.25) at the lower end of that range. Within 1.5 eV of the Fermi level it is lowest (0.18) at +0.15 eV.", "The remaining notes are on the crystal's structure and ground state.", "Another structure of this formula, one built by analogy with a form of CaRh₂Si, in space group P6_3/mmc, lies 41 meV per atom below the crystal."]}, "run_times": {"this_property": ["Our DFT code, r²SCAN single point with density of states, 2 runs (4 atoms, 640 k-points, 4,275-point k-mesh for the density of states): 19 to 22 s each on 4 vCPUs (Intel Xeon).", "Of these, the runs added for the analysis of the shells (methods run: r²SCAN) used 88 vCPU-seconds.", "Of these, the runs added for the analysis of the Fermi level (methods run: r²SCAN) used 76 vCPU-seconds.", "A calculation may also rest on runs that weren't added for it."]}}